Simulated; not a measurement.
{"formula": "Bi2O3", "space_group": "P2_1/c", "property": "sound speeds, the Debye temperature, and rough estimates of the thermal conductivity", "method": {"name": "Christoffel's equation for sound, starting from the crystal as relaxed in r²SCAN+rVV10", "program": "dft", "run_in": "r²SCAN+rVV10", "by_quantity": ["Debye temperature, longitudinal speed of sound, transverse speed of sound: r²SCAN+rVV10, from the elastic constants"], "in_general": "The elastic constants, from strained cells in the ground state's own method, give the speeds and the Debye temperature. Cahill's model gives the conductivity of a glass, and Slack's formula a rough one for the crystal, with no scattering calculated and the anharmonicity guessed from Poisson's ratio. In our test on 51 measured crystals, with r²SCAN's elastic constants, Slack's was typically off by a factor of 2.6, either way. The ground state's own program gives the stresses. Our own scripts fit the elastic constants to them, and apply the published formulas."}, "structure": {"cell": {"a": 5.86, "b": 8.077, "c": 7.452, "beta": 112.79}, "sites": [["Bi", "4e", 0.0226, 0.1859, 0.3639], ["Bi", "4e", 0.4593, 0.5448, 0.7235], ["O", "4e", 0.2305, 0.5311, 0.9893], ["O", "4e", 0.2649, 0.5481, 0.3744], ["O", "4e", 0.2767, 0.1995, 0.2079]], "relaxed_in": "r²SCAN+rVV10", "starting_structure": "a measured one from the Crystallography Open Database"}, "values": {"longitudinal_sound_speed_of_a_polycrystal_in_km/s": 3.43, "shear_sound_speed_of_a_polycrystal_in_km/s": 1.87, "Debye_mean_of_the_sound_speeds_in_km/s": 2.05, "highest_sound_speed_in_any_direction_in_km/s": 4.11, "lowest_sound_speed_in_any_direction_in_km/s": 1.37, "acoustic_impedance_of_a_polycrystal_in_MRayl": 32.6, "Debye_temperature_from_the_elastic_constants_in_K": 240, "least_lattice_thermal_conductivity_at_300_K_by_Cahill's_model_in_W/(m_K)": 0.59, "lattice_thermal_conductivity_at_300_K_by_Slack's_formula_in_W/(m_K)": 1.6}, "notes_on_the_results": {"notes": ["Sound, from the elastic constants by the DFT code's r²SCAN+rVV10: in a polycrystal 3.43 km/s lengthwise and 1.87 in shear, from a bulk modulus of 67.6 GPa, a shear modulus of 33.2 GPa and a density of 9.52 g/cm³. Its acoustic impedance is 32.6 MRayl.", "The three waves' speeds in km/s are 3.59, 2.29 and 1.93 along a; 2.90, 2.36 and 1.60 along b; 3.69, 1.93 and 1.61 along c. Over all directions they range from 1.37 to 4.11.", "Debye temperature: 240 K, from a mean speed of 2.05 km/s, which is over the single crystal's directions and weights the slowest waves most.", "Cahill's model gives 0.59 W/(m K) at 300 K for the conductivity that its lattice would have as a glass, which is roughly the least that it could have.", "Slack's formula gives 1.6 W/(m K) at 300 K, for 20 atoms in the primitive cell and a Grüneisen parameter of 1.70, which is only guessed from Poisson's ratio, 0.29. No scattering of phonons was calculated."]}, "run_times": {"this_calculation": ["r²SCAN+rVV10 relaxation in a fixed cell for the elastic constants, 9 runs (20 atoms, 60 k-points): from 40 s (6 steps) to 1.9 min (7 steps) on 16 vCPUs, summing to 9.9 min."]}}